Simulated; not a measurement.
{"formula": "C7H8N2O4", "space_group": "P-1", "property": "band gap under pressure", "method": {"name": "r²SCAN+rVV10, from cells of slightly less and more volume with the shape and atoms relaxed, at 0 K", "program": "dft", "known_error": "In our tests of r²SCAN on nine mostly stiff crystals without moments, the gap's dE/d ln V was on average 1.0 eV from the measured one and its dE/dP 7 meV per GPa, though a soft crystal's error per GPa can be many times that."}, "notes": ["Its molecules, chains or layers are only weakly bound to one another, so the modulus, and any slope per GPa, is rough.", "The remaining notes are on the crystal's structure and ground state.", "In a crystal of molecules, the gap in r²SCAN+rVV10 was typically 35 to 45% narrower than by G₀W₀ in our tests."], "values": {"gap_slope_with_pressure_meV_per_GPa": -358, "gap_slope_with_log_volume_eV": 4.97, "least_direct_gap_slope_with_log_volume_eV": 4.97, "hydrostatic_bulk_modulus_GPa": 13.9}, "structure": {"cell": {"a": 7.432, "b": 7.397, "c": 8.222, "alpha": 71.98, "beta": 82.66, "gamma": 65.68}, "sites": [["C", "2i", 0.0716, 0.3731, 0.298], ["C", "2i", 0.1267, 0.6169, 0.7253], ["C", "2i", 0.166, 0.2843, 0.4476], ["C", "2i", 0.1857, 0.0948, 0.0236], ["C", "2i", 0.1902, 0.9418, 0.1691], ["C", "2i", 0.3665, 0.271, 0.4719], ["C", "2i", 0.3873, 0.7973, 0.9804], ["H", "2i", 0.0978, 0.2149, 0.5601], ["H", "2i", 0.1387, 0.4405, 0.1835], ["H", "2i", 0.1102, 0.2602, -0.0063], ["H", "2i", 0.1229, 0.9463, 0.2924], ["H", "2i", 0.3474, 0.6785, 0.6119], ["H", "2i", 0.3502, 0.0744, 0.7863], ["H", "2i", 0.3572, 0.6127, 0.2244], ["H", "2i", 0.4898, 0.6857, 0.9192], ["O", "2i", 0.2062, 0.5388, 0.8663], ["O", "2i", 0.2066, 0.6985, 0.5852], ["O", "2i", 0.4452, 0.1755, 0.6156], ["O", "2i", 0.449, 0.3572, 0.3442], ["N", "2i", 0.3096, 1.0005, 0.9082], ["N", "2i", 0.3162, 0.7586, 0.1384]], "relaxed_in": "r²SCAN+rVV10", "starting_structure": "a measured one from the Crystallography Open Database"}, "ground_state": {"method": "r²SCAN+rVV10", "program": "dft", "energy_above_hull_meV_per_atom": 203, "band_gap_eV": 2.79, "magnetic_order": "none"}, "notes_on_the_results": {"notes": ["With 2% less and more volume (steps of 0.02 in ln V), and the shape and atoms relaxed, the pressure changes by +0.30 and −0.25 GPa, which is a bulk modulus of 13.9 GPa. Each 1% of volume changes a by 0.08%, b by 0.70% and c by 0.37%, and the angles too.", "The r²SCAN+rVV10 gap changes by −100 meV when squeezed and by +98 meV when stretched, so dE/d ln V is 4.97 eV and dE/dP is −358.3 meV per GPa.", "The gap stays direct, so the least direct gap has nearly the same slope.", "The remaining notes are on the crystal's structure and ground state.", "Its volume ends 7% smaller than in the measured structure from which it began. The calculation leaves out thermal and zero-point expansion."]}, "run_times": {"this_property": ["r²SCAN+rVV10 relaxation in a fixed cell, 11 runs (42 atoms, 120 k-points): from 30 s (1 step) to 1.9 min (9 steps) on 16 vCPUs (Intel Xeon), summing to 13 min.", "r²SCAN+rVV10 single point with band energies, 3 runs (42 atoms): from 13 s (3×3×3 k-mesh, bands at 49 k-points) to 20 s (36 k-points, bands at 50 k-points) on 16 vCPUs (Intel Xeon), summing to 46 s.", "Together these used 3.7 vCPU-hours."]}}